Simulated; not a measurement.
{"formula": "Ga2O3", "space_group": "C2/m", "property": "a dopant's or impurity's charge states, levels and formation energy", "of": {"defect": "interstitial Ti"}, "series": ["Guests between the atoms in Ga2O3 (C2/m)", "Ti between the atoms in different crystals"], "results": {"r²SCAN": {"method": {"name": "r²SCAN supercell at one k-point, searched from several starting structures in PBEsol, corrected for its size, and set against HSE06's band edges, with the energies of the states that are stable or nearly so from a larger supercell of 160 atoms", "program": "VASP 6.6.1 for the supercells and the alignment of the band edges, and our DFT code for the host's permittivities, gap in HSE06 and competing phases, with our own scripts for the search, the relaxations and the size correction", "known_error": "As it's run here, against 10 measured levels of interstitials (all in Si or Ge), this method was 0.08 eV off on average, or 7% of the gap (18% at worst), where guessing mid-gap is 27% off. Any that it didn't find in the gap (2) count as at its edge. That passed our mark. The tests of the method as it's run here weren't blind: the calculation, and our rules for which values count, were refined after results on those cases had been seen, though nothing was fitted to them. Formation energies were checked only for 8 interstitial 3d metals in Si, and were 0.43 eV (16%) from measured ones on average, and mostly too low.", "formation_energies": "They are VASP's, all lowered by 0.27 eV, which is our DFT code's difference from it on single points at a charge of +4, each with its own elements. That is because VASP's PAW files here are lighter. At a charge of +1 the shifted energy still lies about 0.14 eV below our DFT code's."}, "values": {"host_band_gap_in_HSE06_eV": 4.2, "stable_charges": [4, 3, 2, 1, 0], "further_charges_may_be_stable": true, "transition_levels": [{"charges": "+4/+3", "above_valence_band_eV": 3.07, "below_conduction_band_eV": 1.13}, {"charges": "+3/+2", "above_valence_band_eV": 3.33, "below_conduction_band_eV": 0.86}, {"charges": "+2/+1", "rests_on": "the carrier's orbital in the distorted cell without it, which avoids self-interaction", "above_valence_band_eV": 3.63, "below_conduction_band_eV": 0.57, "kind": "electron localised at the defect"}, {"charges": "+1/0", "above_valence_band_eV": null, "below_conduction_band_eV": null}], "formation_energy_with_fermi_level_at_valence_band_top_eV": {"+4": -8.51, "+3": -5.45, "+2": -2.11, "+1": 1.52, "0": null}, "growth_for_these_energies": {"favours_the_defect": "most", "chemical_potentials_from_elements_at_0_K_eV": {"Ti": -3.27}, "in_equilibrium_with": ["solid GaO from our own calculations", "solid TiO₂ from the Materials Project"]}, "unpaired_electrons": {"+4": 0, "+3": 1, "+2": 0, "+1": 1}}, "bader_charges": {"method": "Bader's partition of r²SCAN's density in our DFT code, on VASP's structures and spins, in units of e. They are usually much smaller than formal charges.", "by_the_cell's_charge": {"+3": {"guest": 2.0, "nearest_neighbours": [{"element": "O", "count": 6, "mean_charge": -1.31, "in_the_perfect_crystal": -1.33}]}, "+2": {"guest": 1.94, "nearest_neighbours": [{"element": "O", "count": 4, "mean_charge": -1.3, "in_the_perfect_crystal": -1.33}]}}}, "second_code": {"method": "Our DFT code repeated the stable states in r²SCAN as single points on VASP's structures and spins, with its own PAW files and its own energies of the elements. It then searched each for a lower electronic state, with the spin free and the atoms held. The structures, the band edges, any change in a larger supercell and any hydrogen-like estimate are taken from the first calculation, so those aren't checked. For a localised carrier only the closed shell at its structure was repeated, since its energy is taken from that.", "levels_above_valence_band": {"(+4/+3)": {"VASP_eV": 3.07, "dft_eV": 3.1, "difference_as_percent_of_the_gap": 0.9}, "(+3/+2)": {"VASP_eV": 3.33, "dft_eV": 3.41, "difference_as_percent_of_the_gap": 1.8}, "(+2/+1)": {"VASP_eV": 3.63, "dft_eV": 3.66, "difference_as_percent_of_the_gap": 0.6}}, "formation_energy_from_the_elements_in_mid_gap": {"VASP_eV": -3.13, "dft_eV": -3.4, "difference_as_percent": -8.6}, "search_by_charge": {"+4": "It found no state more than 0.05 eV lower.", "+3": "It found no state more than 0.05 eV lower.", "+2": "It found no state more than 0.05 eV lower."}}, "g0w0": {"method": "Our DFT code ran G₀W₀ from r²SCAN, without spin–orbit coupling, on the host's own cell, with a k-mesh of 5×3×5, and on the defect's closed shells, with the supercell's 80 sites and one k-point. A closed shell's quasiparticle gives the level with the atoms held, and our own code corrects that for the cell's size, taking its charge as a point. VASP's energy of the relaxation that follows is added where an electron leaves, and subtracted where one arrives. A level that takes several electrons at once is the mean of its steps. These levels weren't converged in the cell's size or checked against measurements, and a d or f level can depend strongly on the functional from which G₀W₀ starts.", "host's_gap_eV": 4.91, "levels": {"(+4/+3)": {"r²SCAN's_level_as_percent_of_HSE06's_gap": 73, "G₀W₀'s_level_above_its_valence_band_eV": 3.48, "as_percent_of_its_gap": 71, "steps": [{"from_charge": 4, "to_charge": 3, "G₀W₀'s_level_with_the_atoms_held_eV": 4.14, "change_in_a_larger_supercell_eV": 0.1}]}, "(+3/+2)": {"r²SCAN's_level_as_percent_of_HSE06's_gap": 79, "G₀W₀'s_level_above_its_valence_band_eV": 3.81, "as_percent_of_its_gap": 78, "steps": [{"from_charge": 2, "to_charge": 3, "G₀W₀'s_level_with_the_atoms_held_eV": 2.33, "r²SCAN's_relaxation_energy_eV": 1.57, "change_in_a_larger_supercell_eV": -0.08}]}}}}, "HSE06": {"method": {"name": "HSE06 supercell at one k-point, with the atoms relaxed from where r²SCAN left them after a search in PBEsol, and corrected for its size, with r²SCAN's changes of energy in a larger supercell of 160 atoms", "program": "Our DFT code, after the semilocal runs in VASP 6.6.1, with our own scripts for the search, the relaxations and the size correction", "known_error": "As it's run here, against 9 measured levels of interstitials (all in Si or Ge), this method was 0.13 eV off on average, or 12% of the gap (28% at worst), where guessing mid-gap is 26% off. Any that it didn't find in the gap (2) count as at its edge. That missed our pass mark, since it lacked over a fifth of the levels. It gave no value for 1 more. The tests of the method as it's run here weren't blind: the calculation, and our rules for which values count, were refined after results on those cases had been seen, though nothing was fitted to them."}, "values": {"host_band_gap_eV": 4.21, "stable_charges": [4, 3, 2, 1, 0], "further_charges_may_be_stable": true, "transition_levels": [{"charges": "+4/+3", "above_valence_band_eV": 2.86, "below_conduction_band_eV": 1.34}, {"charges": "+3/+2", "above_valence_band_eV": 3.7, "below_conduction_band_eV": 0.51}, {"charges": "+2/+1", "above_valence_band_eV": 3.93, "below_conduction_band_eV": 0.27}, {"charges": "+1/0", "above_valence_band_eV": null, "below_conduction_band_eV": null}]}}, "DD-RSH-CAM": {"method": {"name": "DD-RSH-CAM supercell at one k-point, with the atoms relaxed from where r²SCAN left them after a search in PBEsol, and corrected for its size, with r²SCAN's changes of energy in a larger supercell of 160 atoms", "program": "Our DFT code, after the semilocal runs in VASP 6.6.1, with our own scripts for the search, the relaxations and the size correction", "known_error": "As it's run here, against 9 measured levels of interstitials (all in Si or Ge), this method was 0.23 eV off on average, or 20% of the gap (54% at worst), and mostly too high, where guessing mid-gap is 26% off. Any that it didn't find in the gap (2) count as at its edge. That missed our pass mark, since it lacked over a fifth of the levels. It gave no value for 1 more. The tests of the method as it's run here weren't blind: the calculation, and our rules for which values count, were refined after results on those cases had been seen, though nothing was fitted to them."}, "values": {"host_band_gap_eV": 5.72, "stable_charges": [4, 3, 1, 0], "further_charges_may_be_stable": true, "transition_levels": [{"charges": "+4/+3", "above_valence_band_eV": 3.63, "below_conduction_band_eV": 2.1}, {"charges": "+3/+1", "above_valence_band_eV": 5.02, "below_conduction_band_eV": 0.7}, {"charges": "+1/0", "above_valence_band_eV": null, "below_conduction_band_eV": null}]}}}, "formation_energy_from_the_elements_in_mid_gap": {"about": "The guest comes from its element at 0 K, and any atom that it replaces returns to its own, so no compound limits their chemical potentials. The Fermi level is in the middle of HSE06's gap, and each method has its own lowest charge there. The elements have r²SCAN's structures and magnetic orders in each method, but for weak moments and moves worth under 0.05 eV, and any change that r²SCAN found in a larger supercell is added in each. Unless it's noted otherwise, the r²SCAN and rev-vdW-DF2 values are VASP's, shifted by our DFT code's difference from it on single points in r²SCAN. The HSE06 value comes from the same code and supercells as its levels, with no dispersion forces. The rev-vdW-DF2 value comes from single points in VASP on r²SCAN's structures and spins, at each charge within 0.5 eV of the lowest in r²SCAN. HSE06's and rev-vdW-DF2's formation energies haven't been checked against measurements. HSE06's value rests on elemental Ti, and a hybrid is poorly suited to a metal with partly filled d bands. The shift of VASP's values is 0.27 eV downwards.", "r²SCAN": {"program": "VASP, shifted towards our DFT code", "charge": 4, "energy_eV": -3.4}, "HSE06": {"program": "our DFT code", "charge": 4, "energy_eV": -3.43, "by_charge_with_fermi_level_at_valence_band_top_eV": {"+4": -11.84, "+3": -8.98, "+2": -5.28, "+1": -1.35}}, "rev-vdW-DF2": {"program": "VASP, shifted towards our DFT code", "charge": 4, "energy_eV": -3.21}, "agreement": {"on_the_sign": "they agree", "spread_eV": 0.22, "spread_as_percent_of_the_mean_size": 7}}, "explaining_quantities": {"about": "These are for the first supercell, and the charges that came out stable, except those whose energy is only an estimate. Each functional relaxes from the last one's structure, and stops once it's predicted to gain under 8 meV more (16 in r²SCAN, after its first step), so distances may be a few hundredths of an Å off its own minimum, or still the last one's. One k-point can split bonds that should be equal, by as much as 6% for a soft centre in a narrow gap, and so a splitting of that size doesn't show a real distortion. A guest's move off its site may be false too. Orbitals are Kohn–Sham ones at the supercell's one k-point, which misses the band edges, and count from that functional's own valence-band top with no correction for the cell's charge, so they aren't transition levels. The nearest atoms needn't all be bonded.", "host_band_edges_on_r²SCAN's_structure_with_the_mean_potentials_aligned": {"r²SCAN": {"valence_band_top_eV": 0.0, "conduction_band_bottom_eV": 3.0}, "HSE06": {"valence_band_top_eV": -0.86, "conduction_band_bottom_eV": 3.34}}, "host_static_permittivity_in_r²SCAN_principal_values": [10.1, 10.5, 12.4], "r²SCAN": {"moments_and_shares": "within VASP's atomic spheres", "by_charge": {"+3": {"nearest_atoms_Å": {"O": [1.89, 1.89, 2.0, 2.14, 2.2, 2.24]}, "largest_move_of_a_host_atom_Å": 1.57, "the_cell's_moment_μB": 1, "moment_on_the_guest_μB": 0.8, "highest_filled_orbital": {"eV": 2.8, "percent_on_the_guest": 78}, "lowest_empty_orbital": {"eV": 3.63, "percent_on_the_guest": 2}}, "+2": {"nearest_atoms_Å": {"O": [1.88, 1.89, 2.0, 2.22, 2.31, 2.33]}, "largest_move_of_a_host_atom_Å": 1.35, "the_cell's_moment_μB": 0, "highest_filled_orbital": {"eV": 2.35, "percent_on_the_guest": 40}, "lowest_empty_orbital": {"eV": 3.8, "percent_on_the_guest": 11}}, "+1": {"nearest_atoms_Å": {"O": [1.89, 1.95, 2.07, 2.19, 2.32]}, "largest_move_of_a_host_atom_Å": 1.46, "percent_of_the_trapped_carrier_on_the_guest": 78}}}, "HSE06": {"moments_and_shares": "Hirshfeld's and Voronoi's, in our DFT code", "by_charge": {"+3": {"nearest_atoms_Å": {"O": [1.88, 1.88, 2.01, 2.12, 2.19, 2.22]}, "largest_move_of_a_host_atom_Å": 1.63, "the_cell's_moment_μB": 1, "moment_on_the_guest_μB": 0.82, "highest_filled_orbital": {"eV": 2.71, "percent_on_the_guest": 75}, "lowest_empty_orbital": {"eV": 4.88, "percent_on_the_guest": 1}}, "+2": {"nearest_atoms_Å": {"O": [1.86, 1.87, 1.97, 2.24]}, "largest_move_of_a_host_atom_Å": 1.39, "the_cell's_moment_μB": 0, "highest_filled_orbital": {"eV": 2.69, "percent_on_the_guest": 37}, "lowest_empty_orbital": {"eV": 5.01, "percent_on_the_guest": 6}}, "+1": {"nearest_atoms_Å": {"O": [1.87, 1.95, 2.08, 2.18, 2.31]}, "largest_move_of_a_host_atom_Å": 1.47, "the_cell's_moment_μB": 1, "moment_on_the_guest_μB": 0.82, "highest_filled_orbital": {"eV": 3.2, "percent_on_the_guest": 58}, "lowest_empty_orbital": {"eV": 5.17, "percent_on_the_guest": 6}}}}, "DD-RSH-CAM": {"moments_and_shares": "Hirshfeld's and Voronoi's, in our DFT code", "by_charge": {"+3": {"nearest_atoms_Å": {"O": [1.88, 1.89, 2.01, 2.12, 2.18, 2.22]}, "largest_move_of_a_host_atom_Å": 1.66, "the_cell's_moment_μB": 1, "moment_on_the_guest_μB": 0.85, "highest_filled_orbital": {"eV": 2.17, "percent_on_the_guest": 75}, "lowest_empty_orbital": {"eV": 6.42, "percent_on_the_guest": 1}}, "+1": {"nearest_atoms_Å": {"O": [1.86, 1.96, 2.09, 2.17, 2.31]}, "largest_move_of_a_host_atom_Å": 1.49, "the_cell's_moment_μB": 1, "moment_on_the_guest_μB": 0.86, "highest_filled_orbital": {"eV": 3.32, "percent_on_the_guest": 23}, "lowest_empty_orbital": {"eV": 6.75, "percent_on_the_guest": 5}}}}}, "structure": {"host": {"relaxed_in": "r²SCAN", "relaxed_by": "our DFT code", "cell": {"a": 12.256, "b": 3.04, "c": 5.809, "beta": 103.81}, "sites": [["Ga", "4i", 0.0905, 0, 0.2948], ["Ga", "4i", 0.3413, 0, 0.1856], ["O", "4i", 0.1642, 0, 0.6091], ["O", "4i", 0.1733, 0, 0.0635], ["O", "4i", 0.4963, 0, 0.7562]], "starting_structure": "a measured one from the Crystallography Open Database"}, "defect_in_r²SCAN": {"supercell_vectors_Å": [[7.517, 1.52, -5.638], [-6.128, 7.599, -0.002], [4.74, 7.599, 5.643]], "the_16_nearest_atoms_from_the_guest_by_charge_Å": {"+4": [["O", -1.77, -0.01, -0.48], ["O", -0.19, 1.47, 1.12], ["O", -0.14, -1.52, 1.11], ["O", 2.05, -0.01, 0.11], ["O", 0.46, 1.36, -1.51], ["O", 0.46, -1.43, -1.52], ["Ga", -2.06, -1.65, 0.9], ["Ga", 0.49, -0.04, -2.81], ["Ga", -2.2, 1.55, 0.95], ["Ga", 2.37, -0.01, 1.94], ["Ga", 2.47, 1.55, -1.22], ["Ga", 2.45, -1.62, -1.24], ["O", -2.5, -0.08, 2.0], ["Ga", 0.83, 2.99, 1.43], ["O", 1.22, -0.04, 3.25], ["Ga", 0.84, -3.07, 1.41]], "+3": [["O", -0.41, -1.57, 0.97], ["O", -0.43, 1.57, 0.95], ["O", 2.0, -0.01, -0.12], ["O", -2.01, -0.01, -0.73], ["O", 0.18, 1.35, -1.73], ["O", 0.18, -1.41, -1.73], ["Ga", -1.02, -0.04, -2.35], ["Ga", 2.16, -0.01, 1.74], ["Ga", -2.34, -1.61, 0.7], ["Ga", -2.36, 1.6, 0.71], ["Ga", 2.23, 1.51, -1.54], ["Ga", 2.21, -1.56, -1.55], ["O", -2.64, -0.01, 1.77], ["O", 1.02, -0.03, 3.07], ["Ga", 0.64, 3.04, 1.23], ["Ga", 0.65, -3.06, 1.22]], "+2": [["O", -0.58, -1.56, 0.88], ["O", -0.66, 1.56, 0.85], ["O", 1.95, -0.08, -0.44], ["O", 0.04, 1.33, -1.78], ["O", 0.04, -1.46, -1.8], ["O", -2.2, -0.04, -0.79], ["Ga", 1.72, 0.07, 1.68], ["Ga", -1.14, -0.07, -2.34], ["Ga", -2.51, -1.6, 0.6], ["Ga", -2.56, 1.55, 0.62], ["Ga", 2.11, 1.45, -1.7], ["Ga", 2.09, -1.57, -1.7], ["Ga", 0.46, 2.99, 1.18], ["Ga", 0.51, -3.04, 1.18], ["O", -2.82, -0.03, 1.71], ["O", 1.82, 2.93, -0.14]], "+1": [["O", -0.85, 1.46, 0.84], ["O", -0.49, -1.67, 0.88], ["O", 2.01, -0.29, -0.38], ["O", 0.12, 1.21, -1.82], ["O", -2.13, -0.23, -0.89], ["Ga", 1.68, 0.57, 1.62], ["O", 0.1, -1.61, -1.84], ["Ga", -1.02, -0.21, -2.4], ["Ga", 0.52, 2.7, 1.08], ["Ga", -2.39, -1.77, 0.53], ["Ga", 2.17, 1.28, -1.69], ["Ga", -2.66, 1.38, 0.62], ["Ga", 2.13, -1.75, -1.68], ["O", -2.84, -0.24, 1.67], ["Ga", 0.59, -3.14, 1.12], ["O", 1.21, -0.21, 3.17]]}}}, "notes": {"on all the methods": ["Charges from +4 to +2 were calculated, and +1 only with a trapped electron, in a supercell of 80 atoms whose images lie 9.5 Å apart. There, at one mean-value k-point, away from Γ, VASP relaxed 62 defect structures with PBEsol, and then, with r²SCAN, the best at each charge that the defect held. A relaxation stops, often at its first step in the second functional, once it is predicted to gain under 4 meV more in the first or 8 meV in the second (16 after its first step), and that gain is counted. One that runs out of steps may have up to 50 meV left. The size correction (after Kumagai and Oba) uses a static permittivity of 10.1 to 12.5 by axis. Of the structures in PBEsol, 36 began from random places, at charges of +4, +3 and +2. Where PBEsol left other forms near the best there, the lowest few were relaxed in r²SCAN too. That stage found no clearly lower state that is counted. Since the first supercell's size can decide between close structures, three more of them, at a charge of +4, were relaxed in r²SCAN in a larger one too. For the charge +4 such a structure lies 0.72 eV (17% of HSE06's gap) below the earlier choice there, and 0.16 eV below it in the first supercell. It takes that one's place in both cells. A structure that was replaced didn't go on to the hybrids, in which it could be the lower.", "Only its likeliest places and some random ones were calculated, so a lower one may have been missed.", "A guest that takes a host atom's site, and leaves that atom between the others, can count as this defect too, but the search often misses such forms. The values aren't compared with those of the two as separate defects, which may cost less.", "Only the nearest neighbours are listed, so longer bonds may be left out.", "Every value leaves out spin–orbit coupling, which in r²SCAN hardly changes the host's gap.", "The host was relaxed with its symmetry kept. On a coarser k-mesh that both codes took, VASP's gap with the supercell's PAW files differs from our DFT code's in HSE06 by −0.022 eV (−0.5%), and in DD-RSH-CAM by −0.020 eV (−0.4%).", "DD-RSH-CAM's share of exact exchange comes from the electronic permittivity in r²SCAN, and wasn't made self-consistent. Fitted to the screening in the random-phase approximation on r²SCAN's bands, its inverse range is 1.48 Å⁻¹.", "The search can still miss a lower structure. In 91 settled defects of a random sample, twelve further random starting structures at each charge that they held lowered the least energy at some Fermi level by over 0.1 eV in 11, in r²SCAN's first supercell. The median of those falls was 0.4 eV (17% of the gap), and the largest 1.9 eV. Counting unstable charges too, 27 of 424 states fell by over 0.1 eV. This record's values include no such further random structures.", "To scale any error here, 0.1 eV is 2.4% of this crystal's gap in HSE06. The tests and other runs of ours that the methods' notes cite mostly used earlier builds of the programs."], "on r²SCAN": ["Aligned by the mean electrostatic potential, HSE06's valence-band top lies 0.86 eV below r²SCAN's, and its conduction-band bottom 0.34 eV above r²SCAN's, whose gap is 3.00 eV with the supercell's settings. Unless it is said below, a deep level stays put while those edges move, so its depth changes by that edge's shift.", "With r²SCAN, VASP also relaxed the states that are stable or nearly so in a larger supercell, of 160 atoms whose images lie 12.2 Å apart, and corrected them likewise. That changed their energies by +0.01 eV at +4, +0.12 eV at +3, +0.04 eV at +2 and +0.01 eV at +1 with the electron trapped. The results include those changes, while the structures and the relaxation that follows a capture are the first cell's. Any other charge takes the change of the nearest one that was repeated without a trapped carrier, or of that one's earlier structure where the larger cell chose another. Counting from the valence-band top, and with the structures that the larger cell chose, the first cell alone gave (+4/+3) at 2.96 eV; (+3/+2) at 3.42 eV; (+2/+1) at 3.65 eV; (+1/0) not settled. A still larger cell might move (+4/+3) by up to as much again, either way.", "At the level (+2/+1) the electron is localised on a single Ti (one with 6 O neighbours). Its energy is taken from the orbital that it fills, in the distorted cell with that orbital empty, since r²SCAN would spread it out, and moves with the conduction-band bottom from r²SCAN to HSE06. The level (+1/0) isn't given: a further electron may well be held like the one before it, but this method can't show how deeply. It isn't known whether the defect can turn negative.", "At a charge of +3, with one unpaired electron and 85% of the atoms' spin on one Ti, it has 6 O at 1.89 to 2.24 Å, and one Ga atom has moved 1.6 Å away from it. At a charge of +1 the defect has the localised electron. 78% of its orbital is on one Ti. Farther out, one Ga at 2.41 Å moves most, by 0.68 Å.", "From its element at 0 K, whatever else that would form, it costs 3.27 eV less.", "Of that relaxation, 0.58 eV is the correction for the cell's size, mostly for the ions' polarisation beyond it. The motion and its forces are only those within the cell. Any error in HSE06's gap passes into these energies. So this capture's relaxation may include a step from one well to another, which one pair of parabolas doesn't describe, and no phonon energy, Huang–Rhys factor, barrier or width is given. This isn't the light of a transition within Ti's own d or f shells, which wasn't calculated. The hole is taken from its band's edge, though by this method it first traps itself in this crystal, by 0.68 eV, which would lower the zero-phonon line by as much. In our tests of an earlier version of this method in GaN, emission peaks were 0.15 to 0.9 eV too low, or 4 to 26% of its gap.", "Where Ti has a partly filled d or f shell, its levels are less sure, since r²SCAN misplaces such a shell.", "These numbers aren't settled, and are only for information. With the Fermi level at the valence-band top, the formation energy came out at 5.68 eV or less at a charge of 0. A bound isn't a run's energy, but that of the next charge with a weakly bound carrier added.", "O₂ is taken as no richer than at 1000 K and 1 bar, and all else is at 0 K.", "The size correction reaches 3.2 eV in the first supercell, so the energy at a charge of +4 and +3 is less sure. HSE06 often makes so wide a gap too narrow, by a few tenths of an eV or, in the widest, by over 2 eV, so levels may lie further from one edge or both than is given, and one just inside the true gap may be missed. The edges' error also passes into the formation energies of charged states, and of those with a shallow or localised carrier.", "The chemical potentials rest on energies at 0 K in r²SCAN, by our DFT code, of the elements, the host and any competing phases, each relaxed within its symmetry and searched for lower magnetic states in small cells. Those phases were picked from lists of known and predicted crystals by earlier calculations and learned potentials' estimates, so one may have been missed. Unmeasured cells that seem to be only the host with a little of the guest weren't counted.", "The potentials depend on a compound of which our lists have no measured structure. If it isn't really so stable, the defect would usually cost less."], "on HSE06": ["Our DFT code then relaxed the perfect cell and four of the defect's structures in HSE06, on the same lattice. The perfect cell's atoms moved by up to 0.02 Å, which gained 0.03 eV, and the defect's structures were given the same moves beforehand. The valence-band top and the gap of 4.21 eV are HSE06's by our DFT code for the crystal's own cell, whose atoms were relaxed likewise, but on a k-mesh and with its symmetry kept. That widened the gap by 0.01 eV.", "At each structure's end our DFT code searched for a lower electronic state, with the net spin free. The atoms were held in that search, so it can miss a state that is lower only once they have moved. For the states that count it found none more than 0.03 eV lower.", "With r²SCAN, VASP also relaxed the states that are stable or nearly so in a larger supercell, of 160 atoms whose images lie 12.2 Å apart, and corrected them likewise. That changed their energies by +0.01 eV at +4, +0.12 eV at +3, +0.04 eV at +2 and +0.01 eV at +1. HSE06 wasn't run in that cell, and its energies at those charges are given the same changes. A still larger cell might move a level by up to as much again, either way. Any other charge takes the change of the nearest one that was repeated without a trapped carrier, or of that one's earlier structure where the larger cell chose another. Where its own electron is spread and not trapped, that state takes the change of the one without it.", "It isn't known whether the defect can turn negative.", "That study's energy at a charge of +1 isn't plain r²SCAN's, whose self-interaction tends to spread a carrier. The trapped electron's energy is taken from its orbital, as calculated in the same structure without that carrier.", "At a charge of +1, with one unpaired electron and 81% of the atoms' spin on one Ti, it has 4 O at 1.87 to 2.18 Å, and one Ga atom has moved 1.5 Å away from it.", "The defect's own relaxation in HSE06 gained 0.06 eV at +4, 0.08 eV at +3, 0.06 eV at +2 and 0.04 eV at +1. With self-interaction taken out, the study in r²SCAN traps an electron 0.57 eV from the conduction-band bottom, at a charge of +1. Methods can differ by half an eV or more on such a carrier, even on one structure.", "Of that relaxation, 0.59 eV is the correction for the cell's size, mostly for the ions' polarisation beyond it. The motion and its forces are only those within the cell. Any error in HSE06's gap passes into these energies. So this capture's relaxation may include a step from one well to another, which one pair of parabolas doesn't describe, and no phonon energy, Huang–Rhys factor, barrier or width is given. This isn't the light of a transition within Ti's own d or f shells, which wasn't calculated. This hybrid's light, as it's calculated here, wasn't checked against measurement.", "Where Ti has a partly filled d or f shell, its levels are less sure, since its starting structures and spins come from semilocal functionals, and a hybrid too can misplace such a shell.", "The charge +2 is stable by only 0.11 eV, which is within this method's error, so it may not be stable at all. HSE06 often makes so wide a gap too narrow, by a few tenths of an eV or, in the widest, by over 2 eV, so levels may lie further from one edge or both than is given, and one just inside the true gap may be missed."], "on DD-RSH-CAM": ["Our DFT code then relaxed the perfect cell and four of the defect's structures in DD-RSH-CAM, on the same lattice. The perfect cell's atoms moved by up to 0.06 Å, which gained 0.18 eV, and the defect's structures were given the same moves beforehand. The valence-band top and the gap of 5.72 eV are DD-RSH-CAM's by our DFT code for the crystal's own cell, whose atoms were relaxed likewise, but on a k-mesh and with its symmetry kept. That widened the gap by 0.04 eV. DD-RSH-CAM's share of exact exchange falls from 100% at short range to 26% at long range, which is the inverse of the crystal's electronic permittivity, and is half way between at 0.3 Å.", "At each structure's end our DFT code searched for a lower electronic state, with the net spin free. The atoms were held in that search, so it can miss a state that is lower only once they have moved. For the states that count it found none more than 0.03 eV lower.", "With r²SCAN, VASP also relaxed the states that are stable or nearly so in a larger supercell, of 160 atoms whose images lie 12.2 Å apart, and corrected them likewise. That changed their energies by +0.01 eV at +4, +0.12 eV at +3, +0.04 eV at +2 and +0.01 eV at +1. DD-RSH-CAM wasn't run in that cell, and its energies at those charges are given the same changes. A still larger cell might move a level by up to as much again, either way. Any other charge takes the change of the nearest one that was repeated without a trapped carrier, or of that one's earlier structure where the larger cell chose another. Where its own electron is spread and not trapped, that state takes the change of the one without it.", "It takes more than one electron at once (negative U), and there the charge +2 lies 0.13 eV higher. (+1/0) isn't settled: at a charge of 0, a further electron may well be held like the one before it, but this method can't show by how much. It isn't known whether the defect can turn negative.", "That puts (+4/+3) 1.13 eV, (+3/+2) 0.86 eV and (+2/+1) 0.57 eV below HSE06's conduction-band bottom. That study's energy at a charge of +1 isn't plain r²SCAN's, whose self-interaction tends to spread a carrier. The trapped electron's energy is taken from its orbital, as calculated in the same structure without that carrier.", "The defect's own relaxation in DD-RSH-CAM gained 0.24 eV at +4, 0.25 eV at +3, 0.19 eV at +2 and 0.14 eV at +1. With self-interaction taken out, the study in r²SCAN traps an electron 0.57 eV from the conduction-band bottom, at a charge of +1. Methods can differ by half an eV or more on such a carrier, even on one structure.", "Of that relaxation, 0.55 eV is the correction for the cell's size, mostly for the ions' polarisation beyond it. The motion and its forces are only those within the cell. Any error in DD-RSH-CAM's gap passes into these energies. So this capture's relaxation may include a step from one well to another, which one pair of parabolas doesn't describe, and no phonon energy, Huang–Rhys factor, barrier or width is given. This isn't the light of a transition within Ti's own d or f shells, which wasn't calculated. This hybrid's light, as it's calculated here, wasn't checked against measurement.", "Where Ti has a partly filled d or f shell, its levels are less sure, since its starting structures and spins come from semilocal functionals, and a hybrid too can misplace such a shell.", "In our tests on oxides of Zn, Cd or main-group metals, DD-RSH-CAM's gap was usually wider than the measured one, in nine of them by 0.7 eV on average. So this gap may be too wide, and levels may lie nearer one edge or both than is given."]}, "run_times": ["HSE06 single point, with a search for lower states, in our DFT code, 2 runs (80 to 81 atoms): 95 to 228 s each on 8 vCPUs (AMD EPYC).", "HSE06 relaxation, with a search for lower states, in our DFT code, 4 runs (80 to 81 atoms): 163 to 1,018 s each on 8 vCPUs (AMD EPYC, Intel Xeon).", "HSE06 band edges of the host in our DFT code (10 atoms): 18 s on 16 vCPUs (AMD EPYC).", "HSE06 relaxation of the host's own cell in our DFT code (10 atoms): 97 s on 8 vCPUs (Intel Xeon).", "HSE06 band edges of the host in our DFT code (10 atoms): 29 s on 8 vCPUs (AMD EPYC).", "HSE06 relaxation, with a search for lower states, in our DFT code (81 atoms): 30 s on one H200.", "HSE06 relaxation, with a search for lower states, in our DFT code (81 atoms): 19 s on one H100.", "DD-RSH-CAM single point, with a search for lower states, in our DFT code, 2 runs (80 to 81 atoms): 238 to 378 s each on 8 vCPUs (AMD EPYC).", "DD-RSH-CAM relaxation, with a search for lower states, in our DFT code, 4 runs (80 to 81 atoms): 300 to 2,206 s each on 8 vCPUs (AMD EPYC, Intel Xeon).", "DD-RSH-CAM band edges of the host in our DFT code (10 atoms): 24 s on 16 vCPUs (AMD EPYC).", "DD-RSH-CAM relaxation of the host's own cell in our DFT code (10 atoms): 240 s on 8 vCPUs (Intel Xeon).", "DD-RSH-CAM band edges of the host in our DFT code (10 atoms): 210 s on 8 vCPUs (Intel Xeon).", "DD-RSH-CAM relaxation, with a search for lower states, in our DFT code, 2 runs (81 atoms): 41 to 53 s each on one H100.", "HSE06 single point of a reference in our DFT code (2 atoms): 37 s on 8 vCPUs (AMD EPYC).", "r²SCAN single point, with a search for lower states, in our DFT code, 5 runs (80 to 81 atoms): 50 to 174 s each on 8 vCPUs (AMD EPYC, Intel Xeon).", "r²SCAN single point of a reference in our DFT code (2 atoms): 6 s on 8 vCPUs (AMD EPYC).", "G₀W₀ of the host in our DFT code (10 atoms): 16 s on 16 vCPUs (AMD EPYC).", "G₀W₀ of a doped supercell in our DFT code, 2 runs (81 atoms): 87 to 318 s each on 16 vCPUs (AMD EPYC, Intel Xeon)."]}